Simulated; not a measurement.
{"formula": "CsLiHfSe3", "space_group": "P2_1/m", "property": "orbital make-up of the electronic states", "method": {"name": "r²SCAN+rVV10, with Löwdin's projections of the states", "program": "our DFT code", "known_error": "In our tests on 61 crystals, our DFT code and VASP agreed within 0.05 eV on a centre and 1 point on a share nine times in ten, but another choice of orbitals often changes a share by 10 to 60% of itself, and typically moves a centre by 0.1 eV, or by 0.3 for an early metal's d and 0.7 for a metal's p."}, "notes": ["Our DFT code projects the states on free atoms' orbitals, made orthogonal by Löwdin's method, and our own script averages over energy, so counts and shares are approximate.", "A shell's centre is the mean energy of the middle 80% of its filled states, over all its element's atoms, and its marks are the means around their 10% and 90% points. Its count includes its share of the bonds, so a formally empty shell has one too.", "Energies are from the valence-band top, and states are counted down to −17 eV. A shell may have gaps between its marks, so its centre is a mean and needn't be a level. Weight in a distant band can pull a mark far out, and the centre too.", "The shares of the highest filled and the lowest empty state are means over any states that are degenerate with them. Those within 0.3 eV can differ, since a flatter band nearby can outweigh that state.", "The rest of the states lies in shells that aren't named, such as most elements' outer s, or in no orbital, as between the atoms. Most metals' empty p shells aren't projected on, so their neighbours' counts and shares take in part of that weight.", "The empty d shell of Cs isn't projected on, so the other atoms' shares take in part of that weight.", "These states are calculated without spin–orbit coupling, which would split Cs 5p, Hf 5d and Se 4p.", "The remaining notes are on the crystal's structure and ground state.", "The gap in r²SCAN+rVV10 is typically 20 to 30% too narrow, by our tests.", "With spin–orbit coupling a gap in r²SCAN+rVV10 is usually too narrow, so it needn't be nearer the real one than the gap without."], "structure": {"cell": {"a": 9.231, "b": 3.969, "c": 9.953, "beta": 112.6}, "sites": [["Cs", "2e", 0.2296, 0.25, 0.2663], ["Li", "2e", 0.075, 0.25, 0.6032], ["Hf", "2e", 0.68, 0.25, 0.1532], ["Se", "2e", 0.1348, 0.25, 0.8706], ["Se", "2e", 0.5259, 0.25, 0.8569], ["Se", "2e", 0.7829, 0.25, 0.4337]], "relaxed_in": "r²SCAN+rVV10", "starting_structure": "a calculated one from the Open Quantum Materials Database"}, "values": {"filled_shells": {"Cs 5p": {"electrons_per_atom": 6.0, "centre_eV": -8.22, "lower_mark_eV": -8.6, "upper_mark_eV": -7.9}, "Hf 5d": {"electrons_per_atom": 2.6, "centre_eV": null, "lower_mark_eV": null, "upper_mark_eV": -1.4}, "Se 4p": {"electrons_per_atom": 4.9, "centre_eV": -1.95, "lower_mark_eV": -3.6, "upper_mark_eV": -0.6}}, "shares_within_0.3_eV_of_the_valence_band_top_percent": {"Se 4p": 94, "Hf 5d": 3, "the rest": 3}, "shares_within_0.3_eV_of_the_conduction_band_bottom_percent": {"Hf 5d": 76, "Se 4p": 11, "the rest": 13}, "shares_of_the_highest_filled_state_percent": {"Se 4p": 94, "Hf 5d": 4, "the rest": 1}, "shares_of_the_lowest_empty_state_percent": {"Hf 5d": 75, "Se 4p": 9, "the rest": 16}}, "ground_state": {"method": "r²SCAN+rVV10", "program": "our DFT code", "energy_above_hull_meV_per_atom": 1, "magnetic_order": "none"}, "notes_on_the_results": {"notes": ["Part of Hf 5d lies far down, among the s bands, which pull its lower mark down to −10.2 eV, and can pull its centre too, which comes out at −3.11 eV, so neither is given as a value.", "The highest energy at which Cs 5p holds most of the states is −7.78 eV, and the next band begins 3.45 eV above that."]}, "run_times": {"this_property": ["Our DFT code, r²SCAN+rVV10 single point with density of states (12 atoms, 63 k-points, 588-point k-mesh for the density of states): 70 s on 16 vCPUs (Intel Xeon)."]}}